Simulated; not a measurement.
{"formula": "CeNpS4", "space_group": "P4/mmm", "property": "Mössbauer parameters", "of": {"nucleus": "237Np"}, "method": {"name": "r²SCAN", "program": "dft", "known_error": "In our tests its isomer shifts missed 6 measured ones by 6 mm/s on average, of a range of 92."}, "notes": ["The parameters are for atoms at rest. They are calculated with harder PAW data than usual. Velocities are for the γ ray of 59.54 keV. The coupling is eQVzz, for the ground level's tabulated quadrupole moment Q of +3886 mb (Stone, IAEA, INDC(NDS)-0833, 2021).", "The isomer shift is against NpAl₂, from the density at the nucleus by a straight line that is fitted to the measured shifts of 6 sites. So few sites, of which only one is in a metal, make the known error itself unsure. The one of Np(VI) was missed by 16 mm/s when it was left out of the fit. We haven't compared this nucleus's calculated couplings with measured ones.", "Spin–orbit coupling is left out, which can move the gradients at and beside Ce and Np. In our tests it moved some heavy elements' by next to nothing, and Bi's in Bi₂Se₃ by over half.", "The gradients are those of the magnetic state, whose order, uneven filling of the orbitals or slight distortion can give a site a gradient or an asymmetry that the structure's symmetry forbids.", "The remaining notes are on the crystal's structure and ground state.", "r²SCAN leaves the 4f electron of trivalent Ce at the Fermi level, which can make an insulator a metal. A partly filled 4f shell has several states in r²SCAN, and a calculation can end in one that is up to 0.1 eV per atom above the lowest.", "A partly filled 5f shell has several states in r²SCAN, and a calculation can end in one that is up to 0.1 eV per atom above the lowest, with another gap and another ranking of the magnetic orders.", "The ground state's moments on neptunium are the spins alone, without the orbital moments that spin–orbit coupling brings. The real moments on neptunium, and their order, may be quite different, or they may vanish.", "r²SCAN puts the filled 5f levels of neptunium too high and the empty ones too low, so the real gap may be much wider than r²SCAN's.", "With spin–orbit coupling a gap in r²SCAN is usually too narrow, so it needn't be nearer the real one than the gap without.", "r²SCAN can choose the wrong magnetic order, or give one to a crystal that really has none."], "caution": "The crystal's structure or ground state is in some doubt; see the notes after the results.", "values": {"sites": {"Np": {"isomer_shift_mm_per_s": 3, "quadrupole_coupling_mm_per_s": null}}}, "structure": {"cell": {"a": 4.613, "c": 6.532}, "sites": [["Ce", "1a", 0, 0, 0], ["Np", "1d", 0.5, 0.5, 0.5], ["S", "4i", 0, 0.5, 0.2538]], "relaxed_in": "r²SCAN", "starting_structure": "a calculated one from the Alexandria database"}, "ground_state": {"method": "r²SCAN", "program": "dft", "energy_above_hull_meV_per_atom": 49, "magnetic_order": "antiferromagnetic", "kind_of_order_is_decided_in_this_method": false}, "notes_on_the_results": {"notes": ["At Np the calculation gives a quadrupole coupling eQVzz of +3.10 mm/s, from Vzz = +1.58 along c and η = 0, with Vzz in 10²¹ V/m².", "No quadrupole coupling is given as a value, since the f shell may be partly filled, and this calculation can't be relied on for which of its orbitals are filled.", "No hyperfine field is given, since at Np it usually comes mostly from the 5f electrons' orbital moment, which needs spin–orbit coupling.", "The remaining notes are on the crystal's structure and ground state.", "The magnetic order is undecided, since the lowest states are too close to rank with confidence.", "The gap depends on the order: in r²SCAN and on the same k-points, another state, with a net moment of 3.0 μB per formula unit, has a gap that is 0.09 eV narrower.", "Its Ce comes out tetravalent, with no moment, which is doubtful in a compound without N, O, F or Cl: in our tests Ce was trivalent in all 30 such compounds that had a gap and a measured structure, though most of their formulas ask for that. So the real crystal, if it exists, may have moments on Ce, and then a narrower gap or none, whatever the method's usual error."]}, "run_times": {"this_property": ["r²SCAN single point with electric field gradients (12 atoms, 128 k-points, spin-polarised, 800 eV cutoff): 1.9 min on 4 vCPUs (Intel Xeon)."]}}